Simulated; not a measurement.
{"step": "MoOCl4* → MoOCl3* + Cl*", "covered_by": "O*, 20 in the cell, or 14.8 a nm²", "face": "Mo₃Si(110)", "about": "Part of a network of reactions for the thermal atomic layer deposition of Mo3Si on itself. The slab was cut from the crystal at rev-vdW-DF2's lattice (a = 4.891 Å), and is 6.7 Å thick, with its lowest 44% of atoms held and Si outermost. In rev-vdW-DF2 it had the lowest surface energy of 15 endings of 5 low-index faces that aren't polar, each in its smallest cell, at chemical potentials midway between those of the film's equilibria with its two neighbouring solids. In rev-vdW-DF2's tests of this slab with Cl, CO and an adatom, a finer k-mesh than the energies' moved an energy of adsorption by up to 0.008 eV (0.5%), a wider cell (where the site was the same) by 0.005 eV (0.3%), and more held layers by 0.05 eV (3.1%), where the percentages are of those energies' mean size.", "method": "Plane-wave PAW DFT in our DFT code. rev-vdW-DF2 made the structures and vibrations, from starts that learned potentials proposed, and r²SCAN+rVV10, optB88-vdW and RPBE are single points on those structures. optB88-vdW is close kin to rev-vdW-DF2, so their agreement shows little. RPBE has no dispersion, so it binds large fragments too weakly, to the slab and to each other. A star marks what is adsorbed. Energies are electronic, with no zero-point energy unless they say so. PET-MAD ran with D3 dispersion. The slab is Mo48Si24, with its lowest 32 atoms held, in a cell of 1.35 nm² by 25 Å, with a dipole correction. Its k-mesh is 2×2 shifted for structures and 3×3 shifted for energies, which are extrapolated from a Gaussian smearing of 0.2 eV. Each energy had a search for lower electronic states. rev-vdW-DF2's also tested for a magnet, and the other methods have spin only where it found one. In a bond or a structure the slab's atoms are marked (s) and the layer's (l), and z is from the slab's highest atom under the layer alone. Atoms count as bonded within 1.22 times the sum of their covalent radii plus 0.1 Å, and hollows of different stacking aren't told apart. Wavenumbers are with the slab held still, so by the reduced mass the stretch of a bond to one of its atoms is too low, by up to about half where that atom is much the lighter. The layer is held still too, so the stretch of a heavy atom's bond to one of its light atoms can be several times too low. The layer's copies are spectators, and whatever the equation names is added to them. Every structure has that same count, which stay whole on the slab but are arranged anew, and its energy is taken against the layer alone, as its own search arranged it, which needn't be the lowest way. What is added can squeeze the spectators into the rest of a small cell, which can cost more than on a wide face at this coverage. Only a metal atom that is added, bare or in a complex, may bond to spectators, and not if one of its ligands is their like. Any other bond to one counts as another species, and so as another step. Whether such a layer would form, or last at a process's temperature, isn't tested here. Each reactant and product is at its lowest found, in a cell of its own with the whole layer. But MoOCl4* was sought by landing the free molecule, so a lower form may lie behind a barrier. A path may pass through such a form, and the values still count from the given one.", "the_layer_alone_in_rev-vdW-DF2": {"copies_by_their_bonds": {"O to 2 Mo and 1 Si": 14, "O to 1 Mo and 1 Si": 4, "O to 2 Si": 2}, "it_rebuilds_the_face": "It moves atoms of the slab by up to about 1.1 Å."}, "search": "The learned potential PET-MAD began 36 scans and 80 guesses with the bonds half made, tried tops in 96 further arrangements of the spectators, and refined the lowest. DFT tried 2 of its lowest paths, and a lower one may exist. Moves between sites, of the spectators too, are taken to be faster than the step.", "known_errors": ["Against 15 barriers of small molecules on Ru, Rh, Ir and NiAl, derived from measurements (three are those of functionals that match molecular beams, one of them RPBE), the mean absolute error was 0.41 eV (46% of the mean size) in rev-vdW-DF2, 0.50 (55%) in r²SCAN+rVV10, 0.35 (39%) in optB88-vdW and 0.16 (18%) in RPBE. On average rev-vdW-DF2 put the 7 from the gas 0.56 eV (77%) too low, the 5 splittings on the surface 0.29 eV (31%) too low and the 3 recombinations 0.28 eV (22%) too high. In rev-vdW-DF2, 29 differences between them of over 0.2 eV (0.87 on average) were 58% off, and 86% had the right sign. So rev-vdW-DF2 missed our pass mark (0.2 eV and 25%, with differences under 50% off and 85% right in sign). RPBE met it. Trends between faces are barely tested. No measured case had a halogen, a precursor or a large ligand, or was on Mo or a silicide.", "In all 26 whole reactions that were checked against tabulated enthalpies (of metal halides, carbonyls and RuO₄), all four methods put the way from the gaseous precursor to the film too far uphill, by a mean 1.6 to 1.9 eV a molecule (47% to 57% of the mean size). Their spread doesn't show this error, and how it's shared among the steps is unknown.", "That check is of clean faces. Among spectators only two values were checked, water's binding among O on Ru and CO's barrier to burning among O on Rh (with 0.44 of a layer, against the measured 0.5), and the mean absolute error was 0.18 eV (20% of the mean size) in rev-vdW-DF2, 0.33 (37%) in r²SCAN+rVV10, 0.18 (21%) in optB88-vdW and 0.27 (30%) in RPBE. These are too few for a pass.", "A lower arrangement may exist. A fragment that is no step's reactant has seldom had such a start.", "Of 161 random states and tops on covered faces, a search twice as long from another seed found one lower by over 0.1 eV for 29 (18%), by 1.12 eV at most, and only a higher one for 25. It found one for 1 of the 2 that had none.", "In 14 random cases with no spin in the narrower cells, VASP's r²SCAN+rVV10 gave the saddles' heights over their two ends within 0.008 eV of this program's on average (1.0% of their mean size), and 0.04 eV at worst."], "outcome": "The top is a saddle that was converged on DFT's forces, with a negative curvature along its mode. DFT relaxations from its two sides gave the structures before and after it. Those could stop at 0.05 eV/Å, so either may be a shelf and no true minimum.", "top_above_the_reactants_eV": {"covered": {"rev-vdW-DF2": 0.67, "r²SCAN+rVV10": 0.01, "optB88-vdW": 0.51, "RPBE": 1.63, "range": "1.62 eV, 230% of their mean size (0.66 eV without RPBE)"}, "clean": {"rev-vdW-DF2": 0.08, "r²SCAN+rVV10": 0.06, "optB88-vdW": 0.05, "RPBE": 0.01}}, "top_above_the_free_molecule_eV": {"covered": {"r²SCAN+rVV10": -0.6, "RPBE": 1.91, "signs": "differ"}, "clean": {"rev-vdW-DF2": -3.41, "r²SCAN+rVV10": -3.62, "optB88-vdW": -3.44, "RPBE": -1.62}}, "rise_of_the_top_from_the_clean_face_eV": {"r²SCAN+rVV10": 3.02, "optB88-vdW": 3.27, "RPBE": 3.53, "signs": "agree"}, "rates": {"about": "By transition-state theory, at kT/h over the highest in free energy of the top and the two sides, with no tunnelling, diffusion or count of equivalent paths. Where two fragments meet, a constant is per site, and is to be multiplied by both coverages. The adsorbate's atoms vibrate harmonically on a rigid slab, with imaginary modes and those under 50 cm⁻¹ raised to that, which understates the entropy of what is loosely bound. They leave out the layer's own vibrations and the entropy of its arrangements. The products apart have no energy here, so no rise to them is counted.", "°C": [200, 300, 400], "forward": {"rev-vdW-DF2_zero_point_change_to_the_top_eV": -0.01, "rev-vdW-DF2_prefactor_over_the_top_at_300_°C_per_s": "1.1e+12", "log10_rate_constant_per_s": {"rev-vdW-DF2": [5.0, 6.2, 7.1], "r²SCAN+rVV10": [12.1, 12.1, 12.1], "optB88-vdW": [6.7, 7.6, 8.3], "RPBE": [-5.2, -2.2, -0.1], "range": [17.3, 14.3, 12.2], "range_without_RPBE": [7.1, 5.9, 5.0]}}, "from_the_gas": {"about": "Of an ideal gas that is trapped at every collision, and then either leaves or takes this step, on 15 sites a nm². It assumes a free way to where the path begins, which may be a ready hole in the layer, so the real chance may be orders of magnitude lower.", "collisions_per_site_and_s_at_10_Pa": [5100.0, 4600.0, 4300.0], "log10_chance_per_collision_if_the_way_in_is_free": {"rev-vdW-DF2": [-6.8, -6.3, -5.9], "r²SCAN+rVV10": [0.0, -0.1, -0.4], "optB88-vdW": [-3.2, -3.3, -3.4], "RPBE": [-25.4, -21.6, -19.0], "range": [25.4, 21.5, 18.6], "range_without_RPBE": [6.8, 6.2, 5.5]}}}, "in_rev-vdW-DF2": {"apart": {"MoOCl4*": "it lies clear of the slab"}, "along_the_path": {"before": {"eV_against_the_top_on_the_structures_mesh": -0.02, "parting_Mo1–Cl3_Å": 2.86, "bonded": "Cl to 1 Si; O to 1 Si"}, "top": {"eV_against_the_top_on_the_structures_mesh": 0.0, "parting_Mo1–Cl3_Å": 3.28, "bonded": "Cl to 1 Si; O to 1 Si"}, "after": {"eV_against_the_top_on_the_structures_mesh": -0.06, "parting_Mo1–Cl3_Å": 4.22, "bonded": "Mo to 1 Si; Cl to 1 Si; O to 1 Si"}}, "at_the_top": {"bonds_to_the_slab_Å": {"Cl3–Si(s)": [2.1], "O6–Si(s)": [1.61]}, "own_bonds_Å": {"Mo1–Cl2": 2.24, "Mo1–Cl4": 2.26, "Mo1–Cl5": 2.24, "Mo1–O6": 1.89}, "bader_charge_e": -1.41, "bader_charges_e": {"Mo1": 1.88, "Cl2": -0.41, "Cl3": -0.7, "Cl4": -0.44, "Cl5": -0.4, "O6": -1.33}, "work_function_eV": {"the_layer_alone": 6.33, "with_it": 5.73}, "moment_of_the_cell_μB": 1.86, "wavenumbers_cm-1": "20i 26 41 53 70 75 86 105 111 118 146 232 303 362 407 425 430 838", "to_the_nearest_spectators_Å": ["O6–O(l) 2.70", "O6–O(l) 2.70", "Cl3–O(l) 3.00"], "structure_Å": "Mo1 0.00 0.00 3.34; Cl2 1.29 -0.50 5.10; Cl3 2.88 -0.81 2.00; Cl4 0.50 1.99 2.41; Cl5 -1.98 0.52 4.25; O6 -0.44 -1.41 2.17; Si(s) 3.67 0.07 0.27; Si(s) -0.59 -1.71 0.59; O(l) -1.64 -0.71 -0.16; O(l) -0.90 -3.34 0.32; O(l) 3.14 1.66 0.30"}}, "notes": ["MoOCl4* is bound differently on the clean face (Mo to 2 Mo and 1 Si; Cl to 1 Mo (×2); Cl to 1 Si; O to 1 Mo and 1 Si), so the two faces' values are of unlike states.", "The two faces' tops are bound in unlike ways, so their difference includes a change of path.", "In RPBE the reactant lies above the free molecule at this structure, so barriers and rates from that state mean little there."], "doubts": ["The barrier to getting through the layer from the gas has no estimate here, and may be what limits this step.", "Some of these results are doubtful; see the notes after them."], "notes_on_the_results": {"doubts": ["MoOCl4*, with the layer, moves an atom of the slab by about 1.1 Å, so it doesn't simply lie on the face as that was cut.", "In rev-vdW-DF2 1 of 2 starts of MoOCl4* didn't stay as they were. The lowest of those became MoOCl3* + Cl*, 2.78 eV below the given state, which may be short-lived.", "On PET-MAD 31 of 112 starts of MoOCl4* broke up, so it may split where it reaches the slab, as most of those starts put it in a ready hole in the layer. Its state is only the lowest that stayed whole.", "The top, with the layer, moves an atom of the slab by about 1.3 Å, so it doesn't simply lie on the face as that was cut."]}, "run_times": ["a search for a fragment's layers with the learned potential PET-MAD (104 atoms): 3,660 s on 16 vCPUs (AMD EPYC).", "anneals by molecular dynamics, and relaxations with a learned potential, and not DFT (92 atoms): 104 s on one shared H100.", "relaxations with a learned potential, and not DFT (92 atoms): 2 s on one shared H100.", "rev-vdW-DF2 relaxation of a slab in our DFT code, 5 runs (92 atoms): 96 to 306 s each on 16 vCPUs (AMD EPYC, Intel Xeon).", "rev-vdW-DF2 single point on a slab in our DFT code, with a search for lower electronic states, 4 runs (92 to 98 atoms): 25 to 537 s each on 16 vCPUs (AMD EPYC, Intel Xeon).", "a search for a fragment's poses with the learned potential PET-MAD (78 atoms): 909 s on 16 vCPUs (AMD EPYC).", "a search for a step's saddles with the learned potential PET-MAD, 2 runs (78 to 98 atoms): 491 to 2,857 s each on 16 vCPUs (AMD EPYC, Intel Xeon).", "a search for a fragment's poses among spectators with the learned potential PET-MAD (98 atoms): 1,321 s on 16 vCPUs (AMD EPYC).", "rev-vdW-DF2 search for a saddle and its ends in our DFT code, with the learned potential PET-MAD choosing the steps (98 atoms): 6,495 s on 16 vCPUs (Intel Xeon).", "r²SCAN+rVV10 single point on a slab in our DFT code, with a search for lower electronic states, 2 runs (92 to 98 atoms): 646 to 671 s each on 16 vCPUs (Intel Xeon).", "optB88-vdW single point on a slab in our DFT code, with a search for lower electronic states, 2 runs (92 to 98 atoms): 69 to 387 s each on 16 vCPUs (AMD EPYC, Intel Xeon).", "RPBE single point on a slab in our DFT code, with a search for lower electronic states, 2 runs (92 to 98 atoms): 143 to 210 s each on 16 vCPUs (AMD EPYC, Intel Xeon).", "rev-vdW-DF2 force constants of an adsorbate by finite differences in our DFT code (98 atoms): 3,343 s on 16 vCPUs (Intel Xeon)."]}